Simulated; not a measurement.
{"title": "On fluorinated anatase TiO₂(101), with 10.3 F per nm², one Ti atom takes 2 hfac in exchange for the surface's halide", "sort": "ligand exchange", "process": "A model of a step in thermal atomic layer etching. Materials and reagents are varied systematically, so this pair needn't be a known or workable etch.", "surface": "fluorinated anatase TiO₂(101), with 10.3 F per nm². The reacting atom is one of the top Ti atoms, chosen for its bonds to F. It starts with 4 O and 2 F as neighbours, of which 1 F is terminal.", "notation": "Each energy is that of its equation's right side less the left, so it's negative where energy is released. What isn't in square brackets is a gas. hfac is hexafluoroacetylacetonate.", "series": [{"series": "On fluorides and fluorinated surfaces, a metal atom takes 2 hfac in exchange for the surface's halide", "what_changes": "the surface", "here": "fluorinated anatase TiO₂(101), with 10.3 F per nm²"}, {"series": "On fluorinated anatase TiO₂(101), with 10.3 F per nm², one Ti atom takes 2 of an anionic ligand in exchange for the surface's halide", "what_changes": "the ligand", "here": "hfac"}, {"series": "On fluorinated anatase TiO₂(101), with 10.3 F per nm², one Ti atom takes one hfac after another", "what_changes": "their number", "here": 2}], "method": {"slab": "The slab was cut from the bulk crystal, with 4 corrugated layers, of which the lowest is held. Some of the top layer's O were each exchanged for two F, at places that were sought with the learned potential PET-MAD and ranked in r²SCAN+rVV10. Its back has the same ending, which is held too. For this record DFT relaxed all but the 42 held atoms of the slab's 156 (Ti₄₈O₈₄F₂₄), in a periodic cell of 11.33 by 10.25 Å at 90° (1.16 nm²) that is 35 Å high.", "dft": "Plane-wave PAW DFT in our DFT code, with a cutoff of 570 eV (around which the plane waves fade out), a 2×2 mesh of k-points shifted from Γ by 0.5 and 0.5 of a step, Gaussian smearing of 0.02 eV and a dipole correction. Each gas is one molecule in a box, at the same cutoff. Structures were converged on r²SCAN+rVV10's own forces, to 0.03 eV/Å unless a doubt says otherwise, by our optimiser, in which a learned potential only chooses the next point. Each energy is then a single point with a search for lower electronic states, magnetic ones included. The values in HSE06-D3(BJ), rev-vdW-DF2, RPBE and ωB97M-V are such single points on r²SCAN+rVV10's structures, and not those methods' own minima or saddles. RPBE has no dispersion term, so can put a state that dispersion binds, as it does a large adsorbed molecule, far too high.", "search": "Each changed surface was searched with the potential PET-MAD-S 1.6, learned from r²SCAN without spin, with D3(BJ) added, in 144 to 576 relaxations from random starts, short hot dynamics, ligands placed anew and hops of anions. Only forms in which every ligand is whole and bonded to the reacting atom, and no other metal atom has moved by over 1.6 Å, were counted. Those counts include a deeper search, from new starts and with more moves of anions, for the surface with 2 hfac on its Ti atom and 2 F fewer and the surface without its Ti atom and 4 F. The vacancy was also searched without the limit on moves, which found nothing over 0.1 eV below the given form. More starts were then made from these states' forms and their relatives' (with other ligands, or more or fewer, on this slab or a like one), and most were first relaxed and ranked with a second learned potential. Such a start led DFT to the given form of [the surface with 2 hfac on its Ti atom and 2 F fewer] and [the surface without its Ti atom and 4 F]. This record's counts and times leave out that ranking, and the starts that weren't kept. Molecules' shapes and spins were searched with the learned potential OrbMol-v2. DFT relaxed the lowest one or few of each, and its own lowest is given. A lower form may exist."}, "known_errors": ["This sort missed our check against the temperatures at which chlorosilanes and TiCl₄ begin to etch fluoride powders, which tests only an order. Over 17 cases, the energy of an atom's whole removal from one flat face in r²SCAN+rVV10 put 28 of 38 like pairs (74%) in the measured order, where the mark was 75% and chance gives 50%. Those cases rest on seven slabs, and no other ligand or sort of surface was tested.", "A search with twice the effort and another seed led DFT to a form of one of the changed surfaces over 0.1 eV lower in 11 of 46 repeated cases (by up to 1.33 eV). Those repeats were made without any deeper search. On halides, slabs with 1.5 to 2.1 times the atoms changed 12 cases' energies by 0.076 eV on average (2.1% of their mean size), and by at most 0.22. VASP, on the same structures and where it found the same total moments, changed 26 cases' energies by 0.035 eV on average (1.3% of their mean size), and by at most 0.18. A finer k-mesh changed 24 cases' energies by 0.007 eV on average (0.2% of their mean size), and by at most 0.08.", "With two or more ligands on the atom, one search alone can miss a far lower form. ", "Molecules and crystals passed our check of the changes between like cases, against measured or tabulated enthalpies, which include the vibrations that these energies lack. r²SCAN+rVV10's mean errors, with their shares of the enthalpies' mean size, were 0.17 eV (5%) for 19 sublimations of halides, 0.10 eV (9%) for 13 gaseous dimers and adducts, 0.31 eV (33%) for 9 gas reactions that each exchange two to four F for Cl (half of it from InF₃ alone) and 0.33 eV (35%) for 4 reactions that form gaseous acetylacetonates. In the first two groups its values mostly lie above the enthalpies. On r²SCAN+rVV10's structures the four shares were 4, 8, 50 and 52% in HSE06-D3(BJ); 11, 10, 39 and 46% in rev-vdW-DF2; 43, 42, 41 and 53% in RPBE; 4, 5, 35 and 24% in ωB97M-V.", "Energies are electronic ones, extrapolated to no smearing, with no zero-point, thermal or entropy terms and no spin–orbit coupling. They hold for this slab and coverage, and the slab's size wasn't varied for this case.", "These are differences between minima. No barrier was calculated, nor any decomposition of the ligands, and each gas is the one written molecule, though some would condense or form larger ones."], "doubts": ["Some of these results are doubtful; see the notes after them."], "values": [{"quantity": "energy to take up the last ligand from its acid", "definition": "[the surface with 1 hfac on its Ti atom and 1 F fewer] + Hhfac → [the surface with 2 hfac on its Ti atom and 2 F fewer] + HF", "eV": {"r²SCAN+rVV10": 0.38, "HSE06-D3(BJ)": 0.56, "rev-vdW-DF2": 0.5, "RPBE": 1.41, "ωB97M-V": 0.36}, "agreement": "The 4 methods with dispersion agree on the sign, and span 0.20 eV, or 53% of r²SCAN+rVV10's value. RPBE, without dispersion, has the same sign as r²SCAN+rVV10."}, {"quantity": "energy for the atom to leave with its ligands", "definition": "[the surface with 2 hfac on its Ti atom and 2 F fewer] → [the surface without its Ti atom and 4 F] + TiF₂(hfac)₂", "eV": {"r²SCAN+rVV10": 2.94, "HSE06-D3(BJ)": 2.77, "rev-vdW-DF2": 2.12, "RPBE": -0.8, "ωB97M-V": 2.9}, "agreement": "The 4 methods with dispersion agree on the sign, and span 0.82 eV, or 28% of r²SCAN+rVV10's value. RPBE, without dispersion, has the opposite sign to r²SCAN+rVV10."}, {"quantity": "energy for the atom to leave as its plain halide", "definition": "[the starting surface] → [the surface without its Ti atom and 4 F] + TiF₄", "eV": {"r²SCAN+rVV10": 3.5, "HSE06-D3(BJ)": 3.53, "rev-vdW-DF2": 2.78, "RPBE": 1.11, "ωB97M-V": 3.47}, "agreement": "The 4 methods with dispersion agree on the sign, and span 0.75 eV, or 21% of r²SCAN+rVV10's value. RPBE, without dispersion, has the same sign as r²SCAN+rVV10."}, {"quantity": "energy of the whole removal from this site", "definition": "[the starting surface] + 2 Hhfac → [the surface without its Ti atom and 4 F] + TiF₂(hfac)₂ + 2 HF", "eV": {"r²SCAN+rVV10": 3.45, "HSE06-D3(BJ)": 3.59, "rev-vdW-DF2": 2.94, "RPBE": 1.93, "ωB97M-V": 3.43}, "agreement": "The 4 methods with dispersion agree on the sign, and span 0.65 eV, or 19% of r²SCAN+rVV10's value. RPBE, without dispersion, has the same sign as r²SCAN+rVV10."}], "notes": ["In the search for the surface with 2 hfac on its Ti atom and 2 F fewer, the learned potential met a form 0.14 eV below the given one, in which a ligand was no longer bonded to the reacting atom, and which DFT didn't calculate. That form was passed over, so the state may be metastable.", "With 2 hfac, a ligand is mainly bonded to a neighbouring Ti atom.", "Around the vacancy, 1 of the surface's own O has changed site. That state's energy includes this, on which the methods can differ much."], "states": {"about": "All of these are r²SCAN+rVV10's, unless a key names another method. An atom's number is its place in the cell, and a bonded neighbour is any atom within about 1.3 times the sum of the covalent radii. A slab's gap and edges are those of the whole thin slab at its k-points, surface states and underside included, so they aren't the material's own. Those points omit Γ, so they can overstate even the slab's gap, and serve only to compare states. Where a molecule has no bound empty level, its LUMO is a state of its box. The dipole is the whole cell's, and is positive where its positive end is on top. Numbers differ from state to state. Positions are those of the reacting atom, its ligands and their bonded neighbours, or of the atoms around a vacancy, with the vacuum along +z.", "each": [{"state": "the starting surface", "formula": "Ti₄₈O₈₄F₂₄", "bonded_neighbours_Å": {"Ti144": "F156 1.75, F150 1.99, O138 1.93, O137 1.93, O131 1.97, O118 2.07"}, "bonds_that_tie_it_to_the_surface_Å": {"Ti144": [1.93, 1.93, 1.97, 1.99, 2.07]}, "bader_charges_e": {"Ti144": 2.42}, "gap_eV": {"r²SCAN+rVV10": 2.98, "HSE06-D3(BJ)": 4.13}, "band_edges_from_the_vacuum_eV": {"r²SCAN+rVV10": {"highest_filled": -9.61, "lowest_empty": -6.63}, "HSE06-D3(BJ)": {"highest_filled": -10.48, "lowest_empty": -6.35}}, "dipole_e_Å": -0.02, "positions_Å": "O118 7.54 7.32 17.61; O131 7.54 4.38 18.50; O137 9.43 5.88 19.04; O138 5.65 5.88 19.03; Ti144 7.54 6.17 19.33; F150 7.54 8.07 19.91; F156 7.54 5.75 21.02"}, {"state": "the surface with 1 hfac on its Ti atom and 1 F fewer", "formula": "Ti₄₈C₅HO₈₆F₂₉", "other_starts_relaxed_by_dft_lie_higher_by_eV": [0.0, 0.25, 0.25], "bonded_neighbours_Å": {"Ti144": "O137 1.88, O168 1.95, O138 2.06, O156 2.08, O131 2.08, O118 2.14, F150 1.98"}, "bonds_that_tie_it_to_the_surface_Å": {"Ti144": [1.88, 1.98, 2.06, 2.08, 2.14]}, "ligands'_bonds_to_metal_atoms_Å": ["hfac: O156–Ti144 2.08, O168–Ti144 1.95"], "rise_from_its_starting_place_Å": 0.19, "bader_charges_e": {"Ti144": 2.39, "O156": -1.15, "O168": -1.17, "sum over the ligands": -0.51}, "gap_eV": {"r²SCAN+rVV10": 2.28, "HSE06-D3(BJ)": 3.09}, "dipole_e_Å": 0.51}, {"state": "the surface with 2 hfac on its Ti atom and 2 F fewer", "formula": "Ti₄₈C₁₀H₂O₈₈F₃₄", "other_starts_relaxed_by_dft_lie_higher_by_eV": [0.59, 0.63, 0.63, 0.74, 0.86, 1.01, 1.12], "bonded_neighbours_Å": {"Ti144": "O167 1.93, O138 1.94, O137 2.00, O155 2.10, O131 2.12, O181 2.31, F150 1.97"}, "bonds_that_tie_it_to_the_surface_Å": {"Ti144": [1.94, 1.97, 2.0, 2.12]}, "ligands'_bonds_to_metal_atoms_Å": ["hfac: O155–Ti144 2.10, O167–Ti144 1.93", "hfac: O169–Ti141 1.90, O181–Ti144 2.31"], "rise_from_its_starting_place_Å": 0.6, "bader_charges_e": {"Ti144": 2.41, "O155": -1.14, "O167": -1.15, "O169": -1.2, "O181": -1.19, "sum over the ligands": -1.12}, "gap_eV": {"r²SCAN+rVV10": 2.09, "HSE06-D3(BJ)": 2.9}, "band_edges_from_the_vacuum_eV": {"r²SCAN+rVV10": {"highest_filled": -7.5, "lowest_empty": -5.42}, "HSE06-D3(BJ)": {"highest_filled": -8.01, "lowest_empty": -5.11}}, "dipole_e_Å": 0.76, "positions_Å": "O131 7.54 4.35 18.64; O137 9.36 5.85 19.18; O138 5.74 5.84 19.18; Ti141 11.24 6.15 19.28; Ti144 7.51 6.03 19.93; F150 7.52 7.99 19.82; O155 6.27 6.77 21.46; C156 5.97 6.34 22.58; C157 4.99 7.18 23.41; F158 4.53 8.22 22.74; F159 5.62 7.61 24.52; F160 3.95 6.42 23.81; C161 6.47 5.15 23.16; C162 7.29 4.36 22.40; C163 7.83 3.04 22.96; F164 7.41 2.83 24.21; F165 7.42 2.02 22.20; F166 9.17 3.05 22.96; O167 7.68 4.59 21.20; H168 6.17 4.86 24.15; O169 11.31 5.49 21.05; C170 11.22 5.35 22.32; C171 12.13 4.26 22.89; F172 11.80 3.08 22.36; F173 12.01 4.17 24.22; F174 13.41 4.50 22.61; C175 10.42 6.09 23.15; C176 9.42 6.97 22.66; C177 8.95 8.09 23.62; F178 8.61 7.56 24.81; F179 7.90 8.73 23.13; F180 9.94 8.96 23.83; O181 8.90 6.93 21.54; H182 10.57 6.01 24.22"}, {"state": "Hhfac", "formula": "C₅H₂O₂F₆", "bonded_neighbours_Å": {"H1": "O14 1.01"}, "bader_charges_e": {"H1": 0.65, "O14": -1.16}}, {"state": "HF", "formula": "HF", "bonded_neighbours_Å": {"H1": "F2 0.92"}, "bader_charges_e": {"H1": 0.72, "F2": -0.72}}, {"state": "the surface without its Ti atom and 4 F", "formula": "Ti₄₇O₈₄F₂₀", "other_starts_relaxed_by_dft_lie_higher_by_eV": [0.09, 0.11, 0.27], "bonded_neighbours_Å": {"F151": "Ti123 1.98, Ti141 2.00", "O138": "Ti121 1.79, Ti140 1.85", "O118": "Ti124 1.79, Ti108 1.86", "O131": "Ti123 1.77, Ti121 1.84", "Ti123": "O131 1.77, O111 1.88, O115 1.97, O130 2.08, F151 1.98, F147 1.98", "Ti124": "O114 1.78, O118 1.79, O129 1.93, O127 1.93, O135 2.14", "Ti140": "O120 1.80, O137 1.84, O138 1.85, O134 1.94, O128 2.07", "Ti141": "F148 1.76, F151 2.00, F144 2.04, O134 1.86, O130 1.89, O117 2.06"}, "gap_eV": {"r²SCAN+rVV10": 2.94, "HSE06-D3(BJ)": 4.1}, "dipole_e_Å": 0.5, "positions_Å": "O118 18.85 7.41 17.59; Ti123 9.31 3.95 18.30; Ti124 18.87 9.12 18.12; O131 7.54 3.99 18.49; O138 16.89 5.73 19.19; Ti140 15.12 6.24 19.05; Ti141 11.41 6.06 19.31; F151 9.44 5.80 19.01"}, {"state": "TiF₂(hfac)₂", "formula": "TiC₁₀H₂O₄F₁₄", "bonded_neighbours_Å": {"Ti1": "F2 1.76, F3 1.76, O4 1.97, O18 1.97, O30 2.09, O16 2.09"}, "bader_charges_e": {"Ti1": 2.43, "F2": -0.59, "F3": -0.59, "O4": -1.17, "O16": -1.19, "O18": -1.17, "O30": -1.19}, "homo_lumo_gap_eV": {"r²SCAN+rVV10": 3.08, "HSE06-D3(BJ)": 3.96}, "positions_Å": "Ti1 9.63 8.61 10.87; F2 10.82 8.36 12.14; F3 8.51 7.28 11.12; O4 8.66 9.99 11.87; C5 7.97 10.99 11.53; C6 7.59 11.91 12.70; F7 6.88 11.22 13.60; F8 6.85 12.95 12.30; F9 8.69 12.37 13.29; C10 7.54 11.29 10.24; C11 7.80 10.39 9.21; C12 7.28 10.69 7.79; F13 8.34 10.86 6.98; F14 6.54 11.80 7.74; F15 6.55 9.68 7.33; O16 8.44 9.32 9.30; H17 6.96 12.18 10.06; O18 10.59 7.68 9.41; C19 11.24 8.09 8.40; C20 11.62 6.96 7.44; F21 12.39 6.07 8.07; F22 10.52 6.34 7.00; F23 12.29 7.42 6.37; C24 11.60 9.39 8.13; C25 11.34 10.39 9.07; C26 11.78 11.84 8.80; F27 10.69 12.61 8.67; F28 12.51 12.30 9.81; F29 12.49 11.94 7.67; O30 10.74 10.24 10.16; H31 12.14 9.63 7.22"}, {"state": "TiF₄", "formula": "TiF₄", "bonded_neighbours_Å": {"Ti1": "F4 1.75, F5 1.75, F3 1.75, F2 1.75"}, "bader_charges_e": {"Ti1": 2.42, "F5": -0.61}}]}, "notes_on_the_results": {"doubts": ["In the surface with 2 hfac on its Ti atom and 2 F fewer the ligands come within 2.9 Å of their periodic images, so its energy is that of a crowded layer."]}, "run_times": ["r²SCAN+rVV10 relaxation in our DFT code, with the learned potential PET-MAD choosing the steps, 21 runs (151 to 182 atoms): 128 to 1,470 s each on 16 vCPUs (AMD EPYC, AMD EPYC 9755, Intel Xeon).", "r²SCAN+rVV10 single point in our DFT code, with a search for lower electronic states, 21 runs (151 to 182 atoms): 358 to 2,430 s each on 16 vCPUs (AMD EPYC, AMD EPYC 9755, Intel Xeon).", "search for low forms with the learned potential PET-MAD and D3(BJ), 7 runs (151 to 182 atoms): 2,538 to 5,006 s each on 16 vCPUs (AMD EPYC, Intel Xeon).", "search for low forms with the learned potential PET-MAD and D3(BJ) (156 atoms): 3,564 s on 32 vCPUs (AMD EPYC).", "rev-vdW-DF2 single point in our DFT code, with a search for lower electronic states, 5 runs (151 to 182 atoms): 239 to 527 s each on 16 vCPUs (AMD EPYC, AMD EPYC 9755, Intel Xeon).", "RPBE single point in our DFT code, with a search for lower electronic states, 5 runs (151 to 182 atoms): 280 to 612 s each on 16 vCPUs (AMD EPYC, AMD EPYC 9755).", "HSE06-D3(BJ) single point in our DFT code, with a search for lower electronic states, 2 runs (156 to 169 atoms): 48 to 50 s each on one H200.", "ωB97M-V single point in our DFT code, with a search for lower electronic states, 2 runs (156 to 169 atoms): 125 to 144 s each on one H200.", "HSE06-D3(BJ) single point in our DFT code, with a search for lower electronic states, 3 runs (151 to 182 atoms): 55 to 57 s each on one H100.", "ωB97M-V single point in our DFT code, with a search for lower electronic states, 3 runs (151 to 182 atoms): 136 to 174 s each on one H100.", "search for a molecule's low forms with the learned potential OrbMol-v2, 4 runs (2 to 31 atoms): 13 to 413 s each on 8 vCPUs (AMD EPYC, Intel Xeon).", "r²SCAN+rVV10 relaxation of a molecule in our DFT code, with the learned potential OrbMol-v2 choosing the steps, 4 runs (2 to 31 atoms): 12 to 112 s each on 16 vCPUs (AMD EPYC).", "r²SCAN+rVV10 single point of a molecule in our DFT code, with a search for lower electronic states, 2 runs (15 to 31 atoms): 29 to 125 s each on 16 vCPUs (AMD EPYC).", "rev-vdW-DF2 single point of a molecule in our DFT code, with a search for lower electronic states, 2 runs (15 to 31 atoms): 20 to 84 s each on 16 vCPUs (AMD EPYC, Intel Xeon).", "RPBE single point of a molecule in our DFT code, with a search for lower electronic states, 2 runs (15 to 31 atoms): 13 to 25 s each on 16 vCPUs (AMD EPYC).", "HSE06-D3(BJ) single point of a molecule in our DFT code, with a search for lower electronic states, 3 runs (5 to 31 atoms): 11 to 19 s each on one H200.", "ωB97M-V single point of a molecule in our DFT code, with a search for lower electronic states, 3 runs (5 to 31 atoms): 10 to 29 s each on one H200.", "r²SCAN+rVV10 single point of a molecule in our DFT code, with a search for lower electronic states, 2 runs (2 to 5 atoms): 32 to 60 s each on 8 vCPUs (AMD EPYC).", "rev-vdW-DF2 single point of a molecule in our DFT code, with a search for lower electronic states, 2 runs (2 to 5 atoms): 18 to 32 s each on 8 vCPUs (AMD EPYC).", "RPBE single point of a molecule in our DFT code, with a search for lower electronic states, 2 runs (2 to 5 atoms): 9 to 19 s each on 8 vCPUs (AMD EPYC).", "HSE06-D3(BJ) single point of a molecule in our DFT code, with a search for lower electronic states (2 atoms): 19 s on 8 vCPUs (AMD EPYC).", "ωB97M-V single point of a molecule in our DFT code, with a search for lower electronic states (2 atoms): 66 s on 8 vCPUs (AMD EPYC)."]}